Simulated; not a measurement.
{"formula": "TiRh3Ga2", "space_group": "Cmmm", "property": "Bader charges", "method": {"name": "r²SCAN, with Bader's analysis of the density", "program": "our DFT code", "known_error": "In our tests on over 100 crystals, our DFT code's and VASP's mean charges of an element differed by 0.01 e in the median, and by about 0.3 e at most, in perchlorates, where our DFT code's match a calculation with all the electrons."}, "notes": ["Sites are numbered by element in the order of the structure's list, and are given only where an element's atoms differ by 0.05 e or more.", "A Bader charge is not an oxidation state: in a salt it's usually smaller, and in an alloy it also counts how the atoms share the space.", "Our own script averages the atoms' charges, and gives any maximum of the density on a bond between two like atoms of a non-metal or metalloid to those atoms.", "Electrons between the atoms, as in an electride, count as an atom's unless the density has a maximum there."], "values": {"mean_charges_e": {"Ti": 1.54, "Rh": -0.86, "Ga": 0.53}, "charges_of_unlike_sites_e": {"Rh1": -0.81, "Rh2": -0.89, "Ga1": 0.39, "Ga2": 0.6, "Ga3": 0.56}, "mean_basin_volumes_Å3": {"Ti": 9.0, "Rh": 17.2, "Ga": 11.5}}, "structure": {"cell": {"a": 4.161, "b": 12.455, "c": 6.451}, "sites": [["Ti", "4i", 0, 0.1597, 0], ["Rh", "4k", 0, 0, 0.2608], ["Rh", "8n", 0, 0.3331, 0.2485], ["Ga", "2b", 0.5, 0, 0], ["Ga", "2c", 0.5, 0, 0.5], ["Ga", "4j", 0, 0.1708, 0.5]], "relaxed_in": "r²SCAN", "starting_structure": "a calculated one from the Alexandria database"}, "ground_state": {"method": "r²SCAN", "program": "our DFT code", "energy_above_hull_meV_per_atom": 51, "magnetic_order": "none"}, "run_times": {"this_property": ["Our DFT code, r²SCAN single point with Bader charges (12 atoms, 540 k-points): 33 s on 4 vCPUs (AMD EPYC)."]}}